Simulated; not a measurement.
{"formula": "Rb2KGaSb2", "space_group": "Ibam", "property": "Mössbauer parameters", "of": {"nucleus": "121Sb"}, "method": {"name": "r²SCAN+rVV10", "program": "dft", "known_error": "In our tests its isomer shifts missed 16 measured ones by 0.5 mm/s on average, and its quadrupole couplings missed 83 measured ones of various elements, three of them Sb's, by 10% in the median."}, "notes": ["The parameters are for atoms at rest. Velocities are for the γ ray of 37.13 keV. The coupling is eQVzz, for the ground level's tabulated quadrupole moment Q of −543 mb (Stone, IAEA, INDC(NDS)-0833, 2021).", "The isomer shift is against InSb, from the density at the nucleus by a straight line that is fitted to the measured shifts of 16 sites. In our tests that line put InSb itself at +0.47 mm/s, and not at zero. How well it ranks similar crystals hasn't been tested.", "Spin–orbit coupling is left out, which can move the gradients at and beside Sb. In our tests it moved some heavy elements' by next to nothing, and Bi's in Bi₂Se₃ by over half.", "The remaining notes are on the crystal's structure and ground state.", "Without spin–orbit coupling, a narrow gap in r²SCAN+rVV10 of a compound of Sb, Te, Hg or Tl can be too wide as well as too narrow."], "values": {"sites": {"Sb": {"isomer_shift_mm_per_s": 0.56, "quadrupole_coupling_mm_per_s": 11.48, "Vzz_1e21_V_per_m2": -26.2, "asymmetry": 0.34, "Vzz_axis": "at 90° to its shortest bond (to Ga)"}}}, "structure": {"cell": {"a": 8.161, "b": 15.448, "c": 7.308}, "sites": [["Rb", "8j", 0.2238, 0.3294, 0], ["K", "4a", 0, 0, 0.25], ["Ga", "4b", 0.5, 0, 0.25], ["Sb", "8j", 0.1847, 0.5912, 0]], "relaxed_in": "r²SCAN+rVV10", "starting_structure": "a calculated one from the Open Quantum Materials Database"}, "ground_state": {"method": "r²SCAN+rVV10", "program": "dft", "energy_above_hull_meV_per_atom": 10, "magnetic_order": "none"}, "notes_on_the_results": {"notes": ["By Löwdin's projections, Sb's valence shell holds 1.63 s and 4.18 p electrons, of which the p orbital along the axis of Vzz holds 1.67 electrons, and the two across it 1.26 each on average. These counts move charge from anions to cations, so they compare only between sites with like neighbours, and to about 0.03 electron. In our tests such counts followed large changes of a gradient, but not always those of about 10%. In a few test crystals an s electron was worth about −19 mm/s of shift, and a p electron +1."]}, "run_times": {"this_property": ["r²SCAN+rVV10 single point with electric field gradients (12 atoms, 96 k-points): 54 s on 4 vCPUs (Intel Xeon).", "r²SCAN+rVV10 single point (12 atoms, 96 k-points): 69 s on 4 vCPUs (Intel Xeon).", "Together these used 8.2 vCPU-minutes."]}}